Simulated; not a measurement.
{"formula": "Tl2UO2Cl4", "space_group": "C2/m", "property": "relaxed structure and formation energy", "method": {"name": "r²SCAN+rVV10", "program": "dft", "known_error": "On compounds of Pa to Cm in our tests, with or without rVV10, it missed over 50 measured formation enthalpies by 0.07 to 0.08 eV per atom and 147 volumes by 2.2% on average. Its competing phases and elements may have used any of our builds. Put on one zero, their energies agreed within 0.13 meV per atom in nine of ten, but about one magnetic run in fifty ended in another state."}, "notes": ["A learned potential took the relaxation's first steps, and DFT finished it. No distortion of lower symmetry was looked for, except any that an order of spins or orbitals brings, so the crystal may be unstable against one.", "The values with spin–orbit coupling rest on a further run, with no atom moved. All the others leave it out. With Pa to Cm we haven't tested the coupling's effect on the formation energy against measurement, and it can differ much between functionals and between programs.", "The hull is built from a list of measured and predicted phases of these elements, in the same method. Most of those were relaxed by a learned potential and then loosely by DFT, which in a few left the potential's cell as it was.", "In our tests the cohesive energies of Th to Cm missed by up to 1 eV per atom.", "Without spin–orbit coupling, which lowers free atoms of Tl, Pb, Bi and Po, the cohesive energy is too high.", "The formation energy is relative to hcp Tl, α-U, O₂ molecules and Cl₂ molecules.", "Our list of phases has no other structure of this formula, so none was compared.", "Uranium has no stable isotope, so this crystal is radioactive.", "Where empty 5f levels set the gap, that in r²SCAN+rVV10 can be far narrower than a hybrid functional's, and we haven't tested it against measurement.", "With spin–orbit coupling a gap in r²SCAN+rVV10 is usually too narrow, so it needn't be nearer the real one than the gap without."], "values": {"formation_energy_eV_per_atom": -2.038, "energy_above_hull_meV_per_atom": 0, "cohesive_energy_eV_per_atom": 4.44, "band_gap_eV": 2.13, "gap_is_direct": false, "least_direct_gap_eV": 2.15, "density_g_per_cm3": 6.14, "volume_Å3_per_atom": 24.65, "magnetic_order": "none", "formation_energy_with_spin_orbit_eV_per_atom": -2.005, "band_gap_with_spin_orbit_eV": 1.89, "least_direct_gap_with_spin_orbit_eV": 1.96, "dimensions_of_bonding": 3, "is_polar": false, "nearest_neighbours_Å": {"U–O": 1.78, "U–Cl": 2.67, "Tl–O": 3.05}, "neighbours": {"Tl": "1 O at 3.05 Å and 6 Cl (4 at 3.27 and 2 at 3.35 Å) [2 more Cl at 3.51 Å]", "U": "2 O at 1.78 Å (180° apart) and 4 Cl at 2.67 Å [UO₂Cl₄ octahedron, uneven bonds]", "O": "1 U at 1.78 Å and 1 Tl at 3.05 Å", "Cl": "1 U at 2.67 Å and 3 Tl (2 at 3.27 and 1 at 3.35 Å)"}, "lowest_mixture_of_other_formulas": [{"formula": "Tl2Cl3", "space_group": "Pnma", "share_of_atoms": 0.455, "formation_energy_eV_per_atom": -1.147, "structure_is_from": "the Materials Project"}, {"formula": "TlUOCl4", "space_group": "Pbca", "share_of_atoms": 0.283, "formation_energy_eV_per_atom": -2.139, "structure_is_by_analogy": true}, {"formula": "U13O34", "space_group": "Amm2", "share_of_atoms": 0.237, "formation_energy_eV_per_atom": -3.469, "structure_is_from": "the Materials Project"}, {"formula": "UO2Cl2", "space_group": "Pnma", "share_of_atoms": 0.025, "formation_energy_eV_per_atom": -2.645, "structure_is_from": "the Materials Project"}], "energy_above_that_mixture_meV_per_atom": -22}, "structure": {"cell": {"a": 11.145, "b": 7.411, "c": 5.449, "beta": 99.65}, "sites": [["Tl", "4i", 0.3347, 0, 0.6886], ["U", "2a", 0, 0, 0], ["O", "4i", 0.1239, 0, 0.2528], ["Cl", "8j", 0.1102, 0.2608, 0.7835]], "relaxed_in": "r²SCAN+rVV10", "before_relaxation": {"source": "a calculated one, made by putting other elements into a structure from the Materials Project or the Crystallography Open Database and relaxing it with the learned potential PET-OMat", "space_group": "C2/m", "cell": {"a": 11.755, "b": 7.51, "c": 5.656, "beta": 96.34}, "sites": [["Tl", "4i", 0.3296, 0, 0.7095], ["U", "2a", 0, 0, 0], ["O", "4i", 0.1131, 0, 0.2437], ["Cl", "8j", 0.1117, 0.2576, 0.7912]]}}, "notes_on_the_results": {"notes": ["Through its 1 O and 6 Cl, Tl shares edges with 6 Tl and 1 U, and corners with 5 U. Through its 2 O and 4 Cl, U shares edges with 2 Tl, and corners with 10 Tl.", "No moments survive from a start with parallel spins.", "The band gap is indirect, from a point near k = (1, 0, −0.43) to the zone-boundary point k = (0.5, 0.5, −0.5). The least direct gap lies at a point near k = (1, 0, −0.43). Here k is in the reciprocal axes of the conventional cell."]}, "run_times": {"relaxation_and_ground_state": ["The learned potential PET-OMat, first guess at the structure, which DFT may not use (9 atoms): 14 s on 4 vCPUs (AMD EPYC).", "r²SCAN+rVV10 single point, 2 runs (9 atoms): 12 s (30 k-points) and 21 s (36 k-points, spin-polarised) on 4 vCPUs (Intel Xeon).", "r²SCAN+rVV10 relaxation (9 atoms, 36 k-points, 12 steps): 3.0 min on 4 vCPUs (Intel Xeon).", "r²SCAN+rVV10 relaxation (9 atoms, 192 k-points, 2 steps): 20 s on 16 vCPUs (AMD EPYC).", "r²SCAN+rVV10 single point with band energies (9 atoms, 48 k-points, bands at 97 k-points): 5 s on 16 vCPUs (AMD EPYC).", "r²SCAN+rVV10 single point with band energies (9 atoms, 48 k-points, bands at 25 k-points): 18 s on 4 vCPUs (Intel Xeon).", "r²SCAN+rVV10+SOC single point with band energies, 2 runs (9 atoms, 30 k-points): 6 s (bands at 10 k-points) and 8 s (with a search for the band edges over many further k-points) on 16 vCPUs (AMD EPYC).", "Together these used 27 vCPU-minutes."]}}